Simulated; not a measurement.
{"material": "Pm-3m TiRu(110) on Fm-3m Ir(110)", "family": "joints between two conductors", "design": {"substrate": "Ir", "film": "TiRu", "fit": 1}, "method": "One abrupt interface between two stoichiometric slabs in vacuum, at 0 K, with the film strained to the substrate. Each crystal was relaxed beforehand in r²SCAN+rVV10 in VASP. The learned potential PET-MAD ranked its faces and endings, and with D3 chose the arrangement, and but for a ferromagnet set the film's thinning and inner displacements and each slab's far face, which DFT holds as they are. r²SCAN+rVV10 in our DFT code (PAW, 480 eV, dipole correction) relaxed up to 6 Å on each side of the interface, and the same atoms of each slab alone, for up to three pairs of endings. The values are those of the pair with the highest work of separation less what its two cuts cost in the potential.", "check_against_measurements": {"summary": "The works were compared with published values for 30 pairs. The 6 pairs of solid elements, whose values rest on estimated surface energies, were 0.27 J/m² off (root mean square), but the 24 of a metal on a carbide, nitride or boride, mostly measured as liquid drops and then raised by 28% (the median by which the solid metals' calculated surface energies exceed their liquids' measured surface tensions), were 1.3 J/m² too high on average, and their differences hardly beat predicting none (1.15 against 1.26 J/m²). The work functions of 41 faces, nearly all of elements, were 0.31 eV off, and 0.11 eV too low on average. Works between other compounds, and the distance, are unchecked. About a fifth of the library was added after this comparison: most of its magnets, ordered alloys and semimetals, every crystal of over 24 atoms, and those with Pr, Nd or a noble gas.", "properties": {"work of separation": {"bar": "missed, with an error in a change of 1.18 J/m², against a bar of 0.45 and 1.44 for predicting no change", "least_change_taken_as_resolved": "1.45 J/m²"}, "contact potential": {"bar": "missed, with an error in a change of 0.41 eV, against a bar of 0.30 and 0.82 for predicting no change", "least_change_taken_as_resolved": "0.45 eV"}}}, "warnings": ["Nothing tests whether the two crystals would react, or whether this interface could be grown. Other faces, endings or oxygen contents can give very different values."], "substrate": {"formula": "Ir", "space_group": "Fm-3m", "lattice_lengths_A": [3.833, 3.833, 3.833], "face": "(110)", "cells_in_the_ending": 1, "outer_planes_before_relaxing": "Ir, Ir at 1.4 Å, Ir at 2.7 Å", "bare_work_function_eV": 5.08}, "film": {"formula": "TiRu", "space_group": "Pm-3m", "lattice_lengths_A": [3.064, 3.064, 3.064], "face": "(110)", "cells_in_the_ending": 1, "outer_planes_before_relaxing": "TiRu, TiRu at 2.2 Å", "bare_work_function_eV": 4.53}, "fit": "3 cells of TiRu(110) on 4 of Ir(110), with [1-11] along [1-10], in 41.5 Å² and 72 atoms; the film is strained by +2.1% and +2.1% in the plane and −1.4% along its normal", "values": {"work_of_separation_J_per_m2": 5.63, "shortest_distance_across_A": 2.45, "contact_potential_eV": -0.56}, "standard_errors": {}, "definitions": {"work_of_separation_J_per_m2": "The energy to part the interface into two relaxed slabs, with the film still strained.", "shortest_distance_across_A": "The shortest distance between an atom of the substrate and one of the film.", "contact_potential_eV": "The film's work function less the substrate's, on the bare faces that join."}, "search": ["the learned potential PET-MAD, with D3's dispersion, relaxed 32 placings, and has a work of separation of 5.65 J/m² for this one", "TiRu ends, before relaxing and in one cell of its face, in TiRu, TiRu at 2.2 Å"], "other_endings": [], "bonding": "shortest distance across 2.45 Å (Ti–Ir, the film's atom first); contacts within 1.17 times their covalent radii and 0.7 Å of both atoms' shortest: Ti–Ir 14.4 per nm² at 2.45–2.68 Å, Ru–Ir 14.4 per nm² at 2.56–2.76 Å", "structure": {"cell_A": [[5.42, 0.0, 0.0], [0.0, 7.665, 0.0], [0.0, 0.0, 38.4]], "symbols": "Ir Ir Ir Ir Ir Ir Ir Ir Ir Ir Ir Ir Ir Ir Ir Ir Ir Ir Ir Ir Ir Ir Ir Ir Ir Ir Ir Ir Ir Ir Ir Ir Ir Ir Ir Ir Ti Ru Ti Ru Ti Ru Ti Ru Ti Ru Ti Ru Ti Ru Ti Ru Ti Ru Ti Ru Ti Ru Ti Ru Ti Ru Ti Ru Ti Ru Ti Ru Ti Ru Ti Ru", "substrate_atoms": 36, "positions_from_the_learned_potential_A": [[0.0, 7.66, 7.52], [1.36, 1.92, 8.72], [0.0, 7.66, 10.12], [1.36, 1.92, 11.5], [0.0, 0.0, 12.82], [1.35, 1.91, 14.19], [0.01, 0.01, 15.55], [1.36, 1.88, 16.93], [5.3, 7.66, 18.22], [0.0, 3.83, 7.52], [1.36, 5.75, 8.72], [0.0, 3.83, 10.12], [1.36, 5.75, 11.5], [0.0, 3.83, 12.82], [1.36, 5.74, 14.19], [5.41, 3.82, 15.55], [1.34, 5.76, 16.93], [0.12, 3.83, 18.23], [2.71, 7.66, 7.52], [4.07, 1.92, 8.72], [2.71, 7.66, 10.12], [4.07, 1.92, 11.5], [2.71, 0.0, 12.82], [4.07, 1.92, 14.19], [2.73, 7.66, 15.54], [4.06, 1.95, 16.93], [2.63, 7.65, 18.19], [2.71, 3.83, 7.52], [4.07, 5.75, 8.72], [2.71, 3.83, 10.12], [4.07, 5.75, 11.5], [2.71, 3.83, 12.82], [4.06, 5.76, 14.19], [2.69, 3.84, 15.54], [4.08, 5.74, 16.93], [2.79, 3.85, 18.19], [0.91, 3.19, 30.88], [0.01, 5.74, 30.72], [4.52, 4.46, 28.81], [1.81, 4.46, 28.74], [0.91, 3.18, 26.62], [0.01, 5.74, 26.59], [4.52, 4.45, 24.49], [1.81, 4.45, 24.51], [0.9, 3.16, 22.32], [0.0, 5.74, 22.44], [4.37, 4.55, 20.23], [1.66, 4.42, 20.41], [2.72, 5.74, 30.88], [1.82, 0.63, 30.72], [0.91, 7.02, 28.81], [3.62, 7.02, 28.74], [2.71, 5.74, 26.62], [1.81, 0.63, 26.59], [0.9, 7.02, 24.49], [3.61, 7.02, 24.51], [2.71, 5.74, 22.4], [1.82, 0.62, 22.34], [1.06, 6.92, 20.22], [3.77, 7.05, 20.41], [4.52, 0.63, 30.88], [3.62, 3.18, 30.72], [2.71, 1.91, 28.81], [0.01, 1.91, 28.74], [4.52, 0.63, 26.62], [3.62, 3.18, 26.59], [2.71, 1.9, 24.49], [0.0, 1.9, 24.5], [4.53, 0.65, 22.31], [3.6, 3.18, 22.35], [2.71, 1.91, 19.93], [0.01, 1.9, 20.23]], "relaxed_positions_A": [[0.0, 7.66, 7.52], [1.36, 1.92, 8.72], [0.0, 7.66, 10.12], [1.36, 1.92, 11.5], [0.0, 0.0, 12.82], [1.36, 1.91, 14.18], [0.01, 0.01, 15.55], [1.36, 1.89, 16.91], [5.32, 7.68, 18.22], [0.0, 3.83, 7.52], [1.36, 5.75, 8.72], [0.0, 3.83, 10.12], [1.36, 5.75, 11.5], [0.0, 3.83, 12.82], [1.36, 5.74, 14.19], [5.42, 3.82, 15.55], [1.34, 5.75, 16.92], [0.11, 3.82, 18.22], [2.71, 7.66, 7.52], [4.07, 1.92, 8.72], [2.71, 7.66, 10.12], [4.07, 1.92, 11.5], [2.71, 0.0, 12.82], [4.07, 1.92, 14.18], [2.72, 7.66, 15.54], [4.06, 1.94, 16.91], [2.63, 7.66, 18.19], [2.71, 3.83, 7.52], [4.07, 5.75, 8.72], [2.71, 3.83, 10.12], [4.07, 5.75, 11.5], [2.71, 3.83, 12.82], [4.06, 5.75, 14.19], [2.7, 3.83, 15.54], [4.08, 5.74, 16.92], [2.79, 3.84, 18.19], [0.91, 3.19, 30.87], [0.01, 5.74, 30.72], [4.52, 4.47, 28.8], [1.81, 4.46, 28.73], [0.9, 3.19, 26.62], [0.0, 5.74, 26.59], [4.53, 4.46, 24.48], [1.81, 4.45, 24.52], [0.89, 3.16, 22.32], [0.0, 5.74, 22.46], [4.37, 4.55, 20.24], [1.64, 4.44, 20.4], [2.71, 5.75, 30.87], [1.82, 0.63, 30.72], [0.91, 7.02, 28.8], [3.62, 7.02, 28.73], [2.71, 5.74, 26.62], [1.81, 0.63, 26.59], [0.89, 7.02, 24.48], [3.61, 7.03, 24.52], [2.71, 5.74, 22.4], [1.83, 0.62, 22.35], [1.06, 6.93, 20.24], [3.79, 7.04, 20.39], [4.52, 0.64, 30.87], [3.62, 3.18, 30.72], [2.71, 1.91, 28.8], [0.0, 1.91, 28.73], [4.52, 0.63, 26.62], [3.62, 3.18, 26.59], [2.71, 1.91, 24.47], [0.0, 1.91, 24.5], [4.53, 0.65, 22.32], [3.59, 3.19, 22.35], [2.71, 1.91, 19.93], [0.0, 1.91, 20.22]], "largest_force_eV_per_A": 0.03}, "run_times": ["structure search with the learned potential PET-MAD and D3 (72 atoms): 124 s on 16 vCPUs (AMD EPYC).", "r²SCAN+rVV10 relaxation of a slab in our DFT code, 3 runs (36 to 72 atoms): 33 to 108 s each on 16 vCPUs (AMD EPYC).", "r²SCAN+rVV10 single point of a slab in our DFT code, 3 runs (36 to 72 atoms): 26 to 150 s each on 16 vCPUs (AMD EPYC, Intel Xeon)."]}